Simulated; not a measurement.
{"series": "Responses to fields and strains: ZrO2 with 3 X on cation sites and 3 anion vacancies, in a cell of 32 formula units, stress-free", "what_changes": "the element X", "about": "These values are gathered from the members' own records, and the series may have further members that aren't given here. A pair of members is compared in the methods that have both. The methods disagree on it if two put it in opposite orders, each by more than any stated margin, and it's otherwise too close to tell if one is within that margin. Signs are counted likewise. A percentage is null where the mean size is within the margin. Agreement between methods doesn't show that they're right.", "quantities": [{"quantity": "the polar phase's mean static permittivity", "methods_and_checks": ["DFT, for one domain at 0 K, from structures that the learned potential PET-MAD proposed. Each functional has its own relaxations. Against measurements, the static permittivity of stress-free cells in r²SCAN+rVV10 had errors of −31 to +145% (8 values) in HfO2 and its alloys and −11 to +27% (6 values) in ZrO2 and its alloys."], "members": [{"member": "Sr", "note": "In HSE06 the polar cell lies 25% of the way from the pure phase to the tetragonal phase, so its piezoelectric constants can be far from an undistorted one's.", "r²SCAN+rVV10": 27.9, "r²SCAN": 28.0, "PBEsol": 29.1, "HSE06": 26.8}, {"member": "Mg", "note": "Its own record lists a doubt. Of two searches for the stress-free polar phase, before any neutral vacancy was added, the less distorted cell was kept, which lay 22% of the way to another phase or variant. The other, at 36%, was 7 meV per formula unit lower in r²SCAN+rVV10.", "r²SCAN+rVV10": 28.1, "r²SCAN": 27.8, "PBEsol": 28.5, "LDA": 32.4, "HSE06": 26.5}, {"member": "Ca", "note": "In every method the polar cell lies 27 to 42% of the way from the pure phase to the tetragonal phase, so its piezoelectric constants can be far from an undistorted one's.", "r²SCAN+rVV10": 27.4, "PBEsol": 28.8, "LDA": 26.9, "HSE06": 39.5}, {"member": "Ba", "note": "In every method the polar cell lies 30 to 34% of the way from the pure phase to the tetragonal phase, so its piezoelectric constants can be far from an undistorted one's.", "r²SCAN+rVV10": 28.2, "r²SCAN": 29.1, "PBEsol": 29.6, "LDA": 28.7, "HSE06": 28.0}, {"member": "Be", "note": "In LDA the polar cell lies 25% of the way from the pure phase to another polar variant, so its piezoelectric constants can be far from an undistorted one's. Of two searches for the stress-free polar phase, before any neutral vacancy was added, the less distorted cell was kept, which lay 24% of the way to another phase or variant. The other, at 27%, was 17 meV per formula unit lower in r²SCAN+rVV10.", "r²SCAN+rVV10": 22.9, "r²SCAN": 23.3, "PBEsol": 23.8, "LDA": 23.0, "HSE06": 22.3}, {"member": "Zn", "r²SCAN+rVV10": 24.3, "r²SCAN": 25.0, "PBEsol": 25.8, "LDA": 24.5, "HSE06": 24.2}, {"member": "Cd", "note": "In every method the polar cell lies 30 to 31% of the way from the pure phase to the tetragonal phase, so its piezoelectric constants can be far from an undistorted one's. The polar phase's ions don't respond linearly to fields of ±1 MV/cm in r²SCAN+rVV10, so its linear values may hold only for much smaller ones.", "r²SCAN+rVV10": 32.7, "r²SCAN": 31.2, "PBEsol": 33.3, "HSE06": 29.6}, {"member": "Pb", "r²SCAN+rVV10": 27.5, "r²SCAN": 28.9, "PBEsol": 29.6, "LDA": 27.4, "HSE06": 28.9}, {"member": "Ni", "r²SCAN+rVV10": 29.9, "r²SCAN": 29.3, "PBEsol": 30.5, "HSE06": 27.2}, {"member": "Co", "note": "Its own record lists a doubt. In PBEsol the polar phase's gap is under 0.6 eV, where a functional's error in the gap can weigh heavily on the responses.", "r²SCAN+rVV10": 23.7, "r²SCAN": 24.2, "PBEsol": 25.1, "HSE06": 23.3}, {"member": "Mn", "note": "Its own record lists a doubt. Of two searches for the stress-free polar phase, before any neutral vacancy was added, the less distorted cell was kept, which lay 20% of the way to another phase or variant. The other, at 28%, was 5 meV per formula unit lower in r²SCAN+rVV10.", "r²SCAN+rVV10": 27.0, "r²SCAN": 27.2, "PBEsol": 28.0, "LDA": 28.6, "HSE06": 25.9}], "agreement": {"margin": 0.3, "all methods": {"on_each_member's_sign": {"agree": 11, "disagree": 0}, "on_each_pair's_order": {"agree": 38, "disagree": 14, "too_close_to_tell": 3}}, "PBEsol against r²SCAN+rVV10": {"on_each_member's_sign": {"agree": 11, "disagree": 0}, "on_each_pair's_order": {"agree": 46, "disagree": 2, "too_close_to_tell": 7}, "mean_difference": 1.14, "mean_absolute_difference_as_percent_of_the_mean_size": 4.2, "mean_absolute_difference_in_changes_between_members_as_percent_of_their_mean_size": 18.0}, "HSE06 against r²SCAN+rVV10": {"on_each_member's_sign": {"agree": 11, "disagree": 0}, "on_each_pair's_order": {"agree": 41, "disagree": 10, "too_close_to_tell": 4}, "mean_difference": 0.236, "mean_absolute_difference_as_percent_of_the_mean_size": 8.1, "mean_absolute_difference_in_changes_between_members_as_percent_of_their_mean_size": 112.7}, "r²SCAN against r²SCAN+rVV10": {"on_each_member's_sign": {"agree": 10, "disagree": 0}, "on_each_pair's_order": {"agree": 38, "disagree": 2, "too_close_to_tell": 5}, "mean_difference": 0.18, "mean_absolute_difference_as_percent_of_the_mean_size": 2.4, "mean_absolute_difference_in_changes_between_members_as_percent_of_their_mean_size": 27.8}, "LDA against r²SCAN+rVV10": {"on_each_member's_sign": {"agree": 7, "disagree": 0}, "on_each_pair's_order": {"agree": 16, "disagree": 2, "too_close_to_tell": 3}, "mean_difference": 0.871, "mean_absolute_difference_as_percent_of_the_mean_size": 3.9, "mean_absolute_difference_in_changes_between_members_as_percent_of_their_mean_size": 75.8}}}, {"quantity": "the polar phase's e33, in C/m²", "methods_and_checks": ["DFT, for one domain at 0 K, from structures that the learned potential PET-MAD proposed. Each functional has its own relaxations. Signs are for an axis along the polarisation, as counted from the fluorite structure. This quantity wasn't checked against measurements in HfO2 or ZrO2."], "members": [{"member": "Sr", "note": "In HSE06 the polar cell lies 25% of the way from the pure phase to the tetragonal phase, so its piezoelectric constants can be far from an undistorted one's.", "r²SCAN": -1.09, "PBEsol": -1.11, "HSE06": -0.99}, {"member": "Mg", "note": "Its own record lists a doubt. Of two searches for the stress-free polar phase, before any neutral vacancy was added, the less distorted cell was kept, which lay 22% of the way to another phase or variant. The other, at 36%, was 7 meV per formula unit lower in r²SCAN+rVV10.", "r²SCAN": -0.45, "PBEsol": -0.5, "LDA": -0.07, "HSE06": -0.47}, {"member": "Ca", "note": "In every method the polar cell lies 27 to 42% of the way from the pure phase to the tetragonal phase, so its piezoelectric constants can be far from an undistorted one's.", "PBEsol": -0.77, "HSE06": 3.4}, {"member": "Ba", "note": "In every method the polar cell lies 30 to 34% of the way from the pure phase to the tetragonal phase, so its piezoelectric constants can be far from an undistorted one's.", "r²SCAN": -1.04, "PBEsol": -0.96, "LDA": -0.99, "HSE06": -1.01}, {"member": "Be", "note": "In LDA the polar cell lies 25% of the way from the pure phase to another polar variant, so its piezoelectric constants can be far from an undistorted one's. Of two searches for the stress-free polar phase, before any neutral vacancy was added, the less distorted cell was kept, which lay 24% of the way to another phase or variant. The other, at 27%, was 17 meV per formula unit lower in r²SCAN+rVV10.", "r²SCAN": 0.01, "PBEsol": -0.05, "LDA": -0.02, "HSE06": 0.0}, {"member": "Zn", "r²SCAN": -0.84, "PBEsol": -0.93, "LDA": -1.1}, {"member": "Cd", "note": "In every method the polar cell lies 30 to 31% of the way from the pure phase to the tetragonal phase, so its piezoelectric constants can be far from an undistorted one's. The polar phase's ions don't respond linearly to fields of ±1 MV/cm in r²SCAN+rVV10, so its linear values may hold only for much smaller ones.", "r²SCAN": 0.7, "PBEsol": 0.63, "HSE06": 0.78}, {"member": "Pb", "r²SCAN": -1.6, "PBEsol": -1.84, "LDA": -1.98, "HSE06": -1.71}, {"member": "Ni", "PBEsol": -0.54}, {"member": "Co", "note": "Its own record lists a doubt. In PBEsol the polar phase's gap is under 0.6 eV, where a functional's error in the gap can weigh heavily on the responses.", "r²SCAN": -0.65, "PBEsol": -0.74, "HSE06": -0.63}, {"member": "Mn", "note": "Its own record lists a doubt. Of two searches for the stress-free polar phase, before any neutral vacancy was added, the less distorted cell was kept, which lay 20% of the way to another phase or variant. The other, at 28%, was 5 meV per formula unit lower in r²SCAN+rVV10.", "r²SCAN": -0.57, "PBEsol": -0.7, "LDA": -0.61, "HSE06": -0.52}]}, {"quantity": "the polar phase's d33 with its plane clamped, in pm/V", "methods_and_checks": ["DFT, for one domain at 0 K, from structures that the learned potential PET-MAD proposed. Each functional has its own relaxations. Signs are for an axis along the polarisation, as counted from the fluorite structure. This quantity wasn't checked against measurements in HfO2 or ZrO2."], "members": [{"member": "Sr", "note": "In HSE06 the polar cell lies 25% of the way from the pure phase to the tetragonal phase, so its piezoelectric constants can be far from an undistorted one's.", "r²SCAN": -3.68, "PBEsol": -3.77, "HSE06": -3.3}, {"member": "Mg", "note": "Its own record lists a doubt. Of two searches for the stress-free polar phase, before any neutral vacancy was added, the less distorted cell was kept, which lay 22% of the way to another phase or variant. The other, at 36%, was 7 meV per formula unit lower in r²SCAN+rVV10.", "r²SCAN": -1.09, "PBEsol": -1.22, "LDA": 0.52, "HSE06": -1.11}, {"member": "Ca", "note": "In every method the polar cell lies 27 to 42% of the way from the pure phase to the tetragonal phase, so its piezoelectric constants can be far from an undistorted one's. The polar phase's softest strain has a modulus of 60 GPa in r²SCAN+rVV10, 57 GPa in PBEsol, 59 GPa in LDA and 32 GPa in HSE06, so the constants d that involve it are uncertain.", "LDA": -2.71, "HSE06": 13.57}, {"member": "Ba", "note": "In every method the polar cell lies 30 to 34% of the way from the pure phase to the tetragonal phase, so its piezoelectric constants can be far from an undistorted one's.", "r²SCAN": -2.83, "PBEsol": -2.54, "LDA": -2.16, "HSE06": -2.72}, {"member": "Be", "note": "In LDA the polar cell lies 25% of the way from the pure phase to another polar variant, so its piezoelectric constants can be far from an undistorted one's. Of two searches for the stress-free polar phase, before any neutral vacancy was added, the less distorted cell was kept, which lay 24% of the way to another phase or variant. The other, at 27%, was 17 meV per formula unit lower in r²SCAN+rVV10.", "PBEsol": -0.15, "LDA": 0.02, "HSE06": 0.01}, {"member": "Zn", "r²SCAN": -2.42, "PBEsol": -2.76, "LDA": -3.1, "HSE06": -2.26}, {"member": "Cd", "note": "In every method the polar cell lies 30 to 31% of the way from the pure phase to the tetragonal phase, so its piezoelectric constants can be far from an undistorted one's. The polar phase's ions don't respond linearly to fields of ±1 MV/cm in r²SCAN+rVV10, so its linear values may hold only for much smaller ones.", "r²SCAN": 1.93, "PBEsol": 1.77, "HSE06": 2.14}, {"member": "Pb", "r²SCAN": -5.22, "PBEsol": -6.35, "LDA": -6.58, "HSE06": -5.68}, {"member": "Ni", "r²SCAN": -1.71, "PBEsol": -0.99}, {"member": "Co", "note": "Its own record lists a doubt. In PBEsol the polar phase's gap is under 0.6 eV, where a functional's error in the gap can weigh heavily on the responses.", "r²SCAN": -1.79, "PBEsol": -2.08, "HSE06": -1.68}, {"member": "Mn", "note": "Its own record lists a doubt. Of two searches for the stress-free polar phase, before any neutral vacancy was added, the less distorted cell was kept, which lay 20% of the way to another phase or variant. The other, at 28%, was 5 meV per formula unit lower in r²SCAN+rVV10.", "r²SCAN": -1.47, "PBEsol": -1.88, "LDA": -1.29, "HSE06": -1.28}]}, {"quantity": "the tetragonal phase's mean static permittivity", "methods_and_checks": ["DFT, for one domain at 0 K, from structures that the learned potential PET-MAD proposed. Each functional has its own relaxations. Against measurements, the static permittivity of stress-free cells in r²SCAN+rVV10 had errors of −31 to +145% (8 values) in HfO2 and its alloys and −11 to +27% (6 values) in ZrO2 and its alloys."], "members": [{"member": "Sr", "note": "In r²SCAN+rVV10 it's nearer to the cubic phase than to the tetragonal one. In every method the tetragonal cell has distorted with the cell's own period, and only 33 to 39% of the Hf and Zr that could have eight bonds keep them. That can halve its permittivity. In r²SCAN+rVV10 the tetragonal cell would deform if it were wholly free, so its permittivity is only that of a held cell. The other methods weren't tested for that.", "PBEsol": 31.2, "LDA": 29.1, "HSE06": 31.2}, {"member": "Mg", "note": "In HSE06 the tetragonal cell has distorted with the cell's own period, and only 72% of the Hf and Zr that could have eight bonds keep them. That can halve its permittivity. The other methods are in a less distorted form. The tetragonal phase's atoms moved further after its cell was relaxed, which leaves a stress of 0.4 GPa in r²SCAN.", "r²SCAN+rVV10": 37.1, "r²SCAN": 36.1, "PBEsol": 39.7, "LDA": 33.1, "HSE06": 34.3}, {"member": "Ca", "note": "In r²SCAN, PBEsol and HSE06 the tetragonal cell has distorted with the cell's own period, and only 72 to 77% of the Hf and Zr that could have eight bonds keep them. That can halve its permittivity. The other methods are in a less distorted form.", "r²SCAN+rVV10": 34.9, "r²SCAN": 37.6, "PBEsol": 36.9, "LDA": 33.6, "HSE06": 34.9}, {"member": "Ba", "note": "In every method the tetragonal cell has distorted with the cell's own period, and only 28 to 33% of the Hf and Zr that could have eight bonds keep them. That can halve its permittivity.", "r²SCAN+rVV10": 30.1, "r²SCAN": 31.8, "HSE06": 30.3}, {"member": "Be", "note": "In every method the tetragonal cell has distorted with the cell's own period, and only 50% of the Hf and Zr that could have eight bonds keep them. That can halve its permittivity.", "r²SCAN+rVV10": 25.7, "PBEsol": 27.1, "LDA": 25.4}, {"member": "Zn", "note": "In every method the tetragonal cell has distorted with the cell's own period, and only 44 to 50% of the Hf and Zr that could have eight bonds keep them. That can halve its permittivity.", "r²SCAN+rVV10": 27.9, "r²SCAN": 28.7, "PBEsol": 29.7, "LDA": 27.8, "HSE06": 27.6}, {"member": "Cd", "note": "In r²SCAN+rVV10, r²SCAN, PBEsol and HSE06 the tetragonal cell has distorted with the cell's own period, and only 61 to 66% of the Hf and Zr that could have eight bonds keep them. That can halve its permittivity. The other methods are in a less distorted form.", "r²SCAN+rVV10": 31.8, "r²SCAN": 33.5, "PBEsol": 33.8, "LDA": 33.5, "HSE06": 31.7}, {"member": "Pb", "note": "In every method the tetragonal cell has distorted with the cell's own period, and only 33 to 50% of the Hf and Zr that could have eight bonds keep them. That can halve its permittivity.", "r²SCAN+rVV10": 31.1, "r²SCAN": 32.6, "PBEsol": 32.7, "LDA": 38.0, "HSE06": 31.6}, {"member": "Ni", "note": "In r²SCAN and HSE06 the tetragonal cell has distorted with the cell's own period, and only 66 to 72% of the Hf and Zr that could have eight bonds keep them. That can halve its permittivity. The other methods are in a less distorted form. In LDA the tetragonal phase's gap is under 0.6 eV, where a functional's error in the gap can weigh heavily on the responses.", "r²SCAN+rVV10": 33.4, "r²SCAN": 35.9, "PBEsol": 36.3, "LDA": 32.0, "HSE06": 35.0}, {"member": "Co", "note": "In r²SCAN, PBEsol and HSE06 the tetragonal cell has distorted with the cell's own period, and only 72 to 77% of the Hf and Zr that could have eight bonds keep them. That can halve its permittivity. The other methods are in a less distorted form.", "r²SCAN+rVV10": 32.8, "r²SCAN": 34.9, "HSE06": 33.5}, {"member": "Mn", "note": "Its own record lists a doubt. In the tetragonal phase the DFT code warned of lower_energy_magnetic_state.", "r²SCAN+rVV10": 40.7, "r²SCAN": 42.5, "PBEsol": 44.3, "LDA": 40.5, "HSE06": 39.7}]}, {"quantity": "the monoclinic phase's mean static permittivity", "methods_and_checks": ["DFT, for one domain at 0 K, from structures that the learned potential PET-MAD proposed. Each functional has its own relaxations. Against measurements, the static permittivity of stress-free cells in r²SCAN+rVV10 had errors of −31 to +145% (8 values) in HfO2 and its alloys and −11 to +27% (6 values) in ZrO2 and its alloys."], "members": [{"member": "Sr", "r²SCAN+rVV10": 19.8, "r²SCAN": 20.3, "PBEsol": 20.6, "LDA": 19.2, "HSE06": 19.6}, {"member": "Mg", "r²SCAN+rVV10": 18.5, "r²SCAN": 18.8, "PBEsol": 19.3, "LDA": 18.2, "HSE06": 18.1}, {"member": "Ca", "r²SCAN+rVV10": 19.0, "r²SCAN": 19.5, "PBEsol": 19.9, "LDA": 18.6, "HSE06": 18.8}, {"member": "Ba", "r²SCAN+rVV10": 20.5, "r²SCAN": 21.2, "PBEsol": 21.5, "LDA": 20.0, "HSE06": 20.7}, {"member": "Be", "r²SCAN+rVV10": 18.1, "r²SCAN": 18.6, "PBEsol": 19.0, "LDA": 17.8, "HSE06": 17.9}, {"member": "Zn", "r²SCAN+rVV10": 19.4, "r²SCAN": 19.8, "PBEsol": 20.3, "LDA": 19.1, "HSE06": 19.2}, {"member": "Cd", "r²SCAN+rVV10": 19.9, "r²SCAN": 20.4, "PBEsol": 20.9, "LDA": 19.6, "HSE06": 19.9}, {"member": "Pb", "r²SCAN+rVV10": 21.8, "r²SCAN": 22.2, "PBEsol": 22.7, "LDA": 21.4, "HSE06": 21.5}, {"member": "Ni", "note": "Its own record lists a doubt. In PBEsol the monoclinic phase's gap is under 0.6 eV, where a functional's error in the gap can weigh heavily on the responses.", "r²SCAN+rVV10": 18.5, "r²SCAN": 18.9, "PBEsol": 19.6, "HSE06": 18.3}, {"member": "Co", "r²SCAN+rVV10": 18.8, "r²SCAN": 19.1, "PBEsol": 19.7, "HSE06": 18.4}, {"member": "Mn", "note": "Its own record lists a doubt. In LDA the monoclinic phase's gap is under 0.6 eV, where a functional's error in the gap can weigh heavily on the responses.", "r²SCAN+rVV10": 18.9, "r²SCAN": 19.3, "PBEsol": 20.0, "LDA": 18.9, "HSE06": 18.5}], "agreement": {"margin": 0.2, "all methods": {"on_each_member's_sign": {"agree": 11, "disagree": 0}, "on_each_pair's_order": {"agree": 45, "disagree": 1, "too_close_to_tell": 9}}, "r²SCAN against r²SCAN+rVV10": {"on_each_member's_sign": {"agree": 11, "disagree": 0}, "on_each_pair's_order": {"agree": 48, "disagree": 0, "too_close_to_tell": 7}, "mean_difference": 0.445, "mean_absolute_difference_as_percent_of_the_mean_size": 2.3, "mean_absolute_difference_in_changes_between_members_as_percent_of_their_mean_size": 10.2}, "PBEsol against r²SCAN+rVV10": {"on_each_member's_sign": {"agree": 11, "disagree": 0}, "on_each_pair's_order": {"agree": 49, "disagree": 0, "too_close_to_tell": 6}, "mean_difference": 0.936, "mean_absolute_difference_as_percent_of_the_mean_size": 4.8, "mean_absolute_difference_in_changes_between_members_as_percent_of_their_mean_size": 9.6}, "HSE06 against r²SCAN+rVV10": {"on_each_member's_sign": {"agree": 11, "disagree": 0}, "on_each_pair's_order": {"agree": 47, "disagree": 0, "too_close_to_tell": 8}, "mean_difference": -0.209, "mean_absolute_difference_as_percent_of_the_mean_size": 1.3, "mean_absolute_difference_in_changes_between_members_as_percent_of_their_mean_size": 16.3}, "LDA against r²SCAN+rVV10": {"on_each_member's_sign": {"agree": 9, "disagree": 0}, "on_each_pair's_order": {"agree": 32, "disagree": 0, "too_close_to_tell": 4}, "mean_difference": -0.344, "mean_absolute_difference_as_percent_of_the_mean_size": 1.8, "mean_absolute_difference_in_changes_between_members_as_percent_of_their_mean_size": 14.0}}}]}